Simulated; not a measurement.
{"formula": "Tl3Mn2CrSe6", "space_group": "C2/m", "property": "electric field gradients and quadrupole couplings", "method": {"name": "r²SCAN", "program": "dft", "known_error": "In our tests on 74 crystals, none a known magnet or with a U, 83 quadrupole couplings lay typically 10% from the measured ones, but small ones can be far off, and in four salts with nearly degenerate d orbitals Fe's Mössbauer splittings were mostly 1.6 to 3 times too large."}, "notes": ["The gradients are for atoms at rest. Vzz is the tensor's principal value of largest size. A coupling is the size of eQVzz/h, for the isotope's tabulated quadrupole moment Q (Stone, IAEA, INDC(NDS)-0833, 2021). A site's number counts its element's sites in the structure's order.", "Spin–orbit coupling is left out, which can move the gradients at and beside Tl. In our tests it moved some heavy elements' by next to nothing, and Bi's in Bi₂Se₃ by over half.", "We haven't compared a gradient at Tl1 and Tl2 with measurement, so the known error doesn't cover it.", "The gradients are those of the magnetic state, whose order, uneven filling of the orbitals or slight distortion can give a site a gradient or an asymmetry that the structure's symmetry forbids. Where it makes a site's atoms differ, the largest is given. An NQR line leaves out the hyperfine field of that order, which would split it.", "The remaining notes are on the crystal's structure and ground state.", "Without a U, r²SCAN can turn an insulating sulfide or selenide with moments into a metal, as r²SCAN did GaV₄S₈ in our tests, though most such metals had no gap in HSE06 either.", "r²SCAN can give a metal moments that are too large, or that the real one lacks, and can choose the wrong order."], "caution": "Some of these results are doubtful; see the notes after them.", "structure": {"cell": {"a": 6.655, "b": 11.556, "c": 7.733, "beta": 106.53}, "sites": [["Tl", "2a", 0, 0, 0], ["Tl", "4g", 0, 0.3335, 0], ["Mn", "4h", 0, 0.1664, 0.5], ["Cr", "2d", 0, 0.5, 0.5], ["Se", "4i", 0.2354, 0, 0.687], ["Se", "8j", 0.226, 0.3362, 0.6843]], "relaxed_in": "r²SCAN", "starting_structure": "a calculated one from the Alexandria database"}, "values": {"sites": {"Tl1": {"Vzz_1e21_V_per_m2": -10.1, "asymmetry": 0.49}, "Tl2": {"Vzz_1e21_V_per_m2": -9.37, "asymmetry": 0.01}, "Mn": {"Vzz_1e21_V_per_m2": 0.85, "asymmetry": 0.01, "Vzz_axis": "at 56° to its shortest bond (to Se)", "isotope": "55Mn", "quadrupole_coupling_size_MHz": 6.77, "highest_NQR_line_MHz": 2.03}, "Cr": {"Vzz_1e21_V_per_m2": 0.61, "asymmetry": 0.06, "isotope": "53Cr", "quadrupole_coupling_size_MHz": 2.22, "highest_NQR_line_MHz": 1.11}, "Se1": {"Vzz_1e21_V_per_m2": -2.96, "asymmetry": 0.03}, "Se2": {"Vzz_1e21_V_per_m2": 3.56, "asymmetry": 0.96}}}, "ground_state": {"method": "r²SCAN", "program": "dft", "energy_above_hull_meV_per_atom": 12, "magnetic_order": "ferromagnetic"}, "notes_on_the_results": {"notes": ["By Löwdin's projections, Mn's d orbitals hold 5.34 electrons, and dxy + dx²−y² − (dxz + dyz)/2 − dz² is +0.01, with z along the axis of Vzz. These counts move charge from anions to cations, so they compare only between sites with like neighbours, and to about 0.03 electron. A positive imbalance makes Vzz more positive, but uneven p orbitals, which aren't counted, often outweigh it.", "At Tl1, Tl2, Cr, Se1 and Se2, a coarser mesh of k-points may change the gradient by up to a quarter, or by 0.04 × 10²¹ V/m² where it is small.", "Where the asymmetry is near 1, Vzz's sign and axis say little."]}, "run_times": {"this_property": ["r²SCAN single point with electric field gradients, 2 runs (12 atoms, spin-polarised): 1.8 min (360 k-points) and 3.1 min (720 k-points) on 16 vCPUs (Intel Xeon).", "r²SCAN single point (12 atoms, 360 k-points, spin-polarised): 2.1 min on 16 vCPUs (Intel Xeon).", "Together these used 1.8 vCPU-hours."]}}